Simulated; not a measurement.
{"formula": "Mg16PdAl12", "space_group": "Cm", "property": "plasma frequency and Fermi velocity", "method": {"name": "r²SCAN", "program": "The DFT code and BoltzTraP2 26.3.1", "known_error": "In our tests on 28 metals, its plasma frequencies missed the measured ones by 13% in the median and were mostly too high, most of all in the magnets Fe and FeSn, at 1.7 and 2.6 times the measured."}, "notes": ["BoltzTraP2 interpolated the bands from 2062 irreducible k-points. The sums over the Fermi surface are at 300 K, without spin–orbit coupling. The plasma frequency is Drude's, unscreened. All electrons are taken to have one mean free path λ, which isn't calculated. Correlations that make electrons heavier are left out."], "caution": "The crystal's structure or ground state is in some doubt; see the notes after the results.", "values": {"plasma_frequency_eV": 3.97, "rms_fermi_velocity_1e5_m_per_s": 6.02, "resistivity_times_mean_free_path_1e-16_ohm_m2": 20.1, "lowest_plasma_frequency_eV": 3.91, "highest_plasma_frequency_eV": 4.02, "resistivity_times_mean_free_path_along_best_axis_1e-16_ohm_m2": 19.4, "resistivity_times_mean_free_path_along_worst_axis_1e-16_ohm_m2": 21.0}, "structure": {"cell": {"a": 10.397, "b": 14.58, "c": 9.004, "beta": 124.78}, "sites": [["Mg", "2a", 0, 0, 0], ["Mg", "2a", 0.0118, 0, 0.3558], ["Mg", "2a", 0.3167, 0, 0.0559], ["Mg", "2a", 0.3848, 0, 0.6876], ["Mg", "4b", 0.0219, 0.3093, 0.6624], ["Mg", "4b", 0.0507, 0.3707, 0.3634], ["Mg", "4b", 0.2056, 0.2009, 0.0307], ["Mg", "4b", 0.3316, 0.3251, 0.3543], ["Mg", "4b", 0.35, 0.3413, 0.7502], ["Mg", "4b", 0.4506, 0.1548, 0.9517], ["Pd", "2a", 0.6802, 0, 0.7037], ["Al", "2a", 0.6462, 0, 0.1776], ["Al", "2a", 0.8225, 0, 0.5417], ["Al", "4b", 0.001, 0.1875, 0.1646], ["Al", "4b", 0.1013, 0.0934, 0.7129], ["Al", "4b", 0.189, 0.1852, 0.5315], ["Al", "4b", 0.2329, 0.4079, 0.9834], ["Al", "4b", 0.271, 0.0912, 0.3367]], "relaxed_in": "r²SCAN", "starting_structure": "a calculated one from the Materials Project"}, "ground_state": {"method": "r²SCAN", "program": "dft", "energy_above_hull_meV_per_atom": 21, "magnetic_order": "none"}, "notes_on_the_results": {"notes": ["The plasma frequency is 4.02 eV at 7° from the normal to the ab plane, 3.99 along b and 3.91 at 7° from a, with a root mean square of 3.97. On their own k-mesh, these sums have 0.32 states per eV and atom at the Fermi level.", "The resistivity times λ is 19.4 × 10⁻¹⁶ Ω m² at 3° from the normal to the ab plane, 20.0 along b and 21.0 at 3° from a, with a harmonic mean of 20.1.", "The remaining notes are on the crystal's structure and ground state.", "Learned potentials relaxed some other structures of this formula and put them higher, and DFT didn't calculate them, so one may still be lower."]}, "run_times": {"this_property": ["r²SCAN single point with band energies, 10 runs (29 atoms, 90 k-points): from 34 s (bands at 52 k-points) to 5.8 min (bands at 320 k-points) on 16 vCPUs, summing to 27 min.", "BoltzTraP2, band interpolation and Boltzmann transport, 5 runs (29 atoms, 10 bands): from 3 s (52 irreducible k-points) to 22 s (2,062 irreducible k-points) on 4 vCPUs (AMD EPYC), summing to 46 s.", "Together these used 7.3 vCPU-hours."]}}